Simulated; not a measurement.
{"formula": "Tb2O3", "space_group": "C2/m", "property": "Bader charges", "method": {"name": "r²SCAN, with Bader's analysis of the density", "program": "our DFT code", "known_error": "In our tests on ten compounds of lanthanides with 4f in the core, our DFT code's charge on the lanthanide was 0.03 to 0.08 e higher than VASP's, and no other element's differed by more."}, "notes": ["Sites are numbered by element in the order of the structure's list, and are given only where an element's atoms differ by 0.05 e or more.", "A Bader charge is not an oxidation state: in a salt it's usually smaller, and in an alloy it also counts how the atoms share the space.", "Our own script averages the atoms' charges, and gives any maximum of the density on a bond between two like atoms of a non-metal or metalloid to those atoms.", "The remaining notes are on the crystal's structure and ground state.", "A real form can lie above another if it is made at high pressure or temperature. DFT can also misrank two forms, as r²SCAN puts rutile above anatase, and hcp Co above bcc.", "Tb is calculated as trivalent, with its 4f electrons held in the core, so their moment and levels are left out. Its PAW file is pslibrary's, regenerated with an added f projector that was set by agreement with VASP.", "Tb's filled 4f level can really lie above the anions' bands, and narrow the gap greatly.", "The gap in r²SCAN is usually too narrow, unless a real 4f level lies inside it."], "caution": "The crystal's structure or ground state is in some doubt; see the notes after the results.", "values": {"mean_charges_e": {"Tb": 2.15, "O": -1.43}, "charges_of_unlike_sites_e": {"O1": -1.47, "O2": -1.42, "O3": -1.42, "O4": -1.42, "O5": -1.45}, "mean_basin_volumes_Å3": {"Tb": 13.9, "O": 14.0}}, "structure": {"cell": {"a": 13.984, "b": 3.515, "c": 8.656, "beta": 100.03}, "sites": [["Tb", "4i", 0.135, 0, 0.4872], ["Tb", "4i", 0.1906, 0, 0.1374], ["Tb", "4i", 0.4668, 0, 0.1872], ["O", "2a", 0, 0, 0], ["O", "4i", 0.0282, 0, 0.6562], ["O", "4i", 0.2946, 0, 0.3759], ["O", "4i", 0.3251, 0, 0.0294], ["O", "4i", 0.3718, 0, 0.7171]], "relaxed_in": "r²SCAN", "starting_structure": "a measured one from the Crystallography Open Database"}, "ground_state": {"method": "r²SCAN", "program": "our DFT code", "energy_above_hull_meV_per_atom": 23, "magnetic_order_without_4f_moments": "none"}, "notes_on_the_results": {"notes": ["The remaining notes are on the crystal's structure and ground state.", "The crystal lies 23 meV per atom above another structure of this formula, a measured one (COD 1537837) in space group Ia-3."]}, "run_times": {"this_property": ["Our DFT code, r²SCAN single point with Bader charges (15 atoms, 225 k-points): 10 s on 16 vCPUs (AMD EPYC)."]}}